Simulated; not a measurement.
{"conductor": "TiSi2 (C54)", "space_group": "Fddd (70)", "shape": "a free-standing (111) film with both faces ending in Si that, as cut, lies 0.28 Å above the next layer, of Si", "atoms_in_the_bare_cut's_repeat": "Ti6Si14", "cover_on_the_upper_face": "Cl", "nominal_thickness_nm_at_r²SCAN's_lattice": 1.24, "series": ["The (111) films of TiSi2 (C54) with both faces ending in Si that, as cut, lies 0.28 Å above the next layer, of Si, with Cl on the upper face", "Covers on the 1.24 nm (111) film of TiSi2 (C54) with both faces ending in Si that, as cut, lies 0.28 Å above the next layer, of Si"], "about": "The ballistic conductance counts the channels that are open along the current, with the atoms at rest. It's the most that this perfect periodic structure could pass, with ideal contacts, and isn't a resistivity: a real line conducts far less once it's longer than a mean free path, and roughness can scatter its surface's states most.", "method": "Plane-wave PAW DFT in VASP, in r²SCAN, PBEsol and RPBE, at 450 eV, with the datasets Si, Cl and Ti_pv, about 13 Å of vacuum and no dipole correction. The structure is r²SCAN's, and in PBEsol and RPBE it's scaled evenly to that method's own bulk volume, without being relaxed again. The self-consistent run, which gives the work function, has a Gaussian smearing of 0.06 eV, and k-points that span 60 Å or more. In its fixed potential we took the bands and their slopes at 202 k-points in r²SCAN. Our own script then continued each level linearly across its cell of that mesh, found the chemical potential at 300 K, and averaged the number of open channels over the electrons' energies. The bulk's values are calculated likewise, along the same direction. The nominal thickness is that of a layer that holds the conductor's atoms at the bulk's mean volume for an atom. The adsorption energy is over the bare film and half of a molecule of Cl2, at 0 K and with no zero-point energy, so a negative one binds. 1 fΩ m² is 10⁻¹⁵ Ω m², and one quantum is 77.5 µS.", "structure_found_by": "It's a flat cut through the crystal. It keeps r²SCAN's bulk lattice along its plane, in the shortest repeat. PBEsol relaxed all its atoms, both as cut and from a shaken start with no symmetry. The shaken one ended no lower, to within 7 meV, so r²SCAN then relaxed the other. Longer repeats and other packings weren't searched, so it needn't be the lowest form, and a real film might reconstruct or break up. One Cl atom in each repeat was then set on the upper face at 6 places in turn, and the whole film was shaken and relaxed in PBEsol. Those ended up to 0.44 eV apart, and r²SCAN relaxed the lowest, in any symmetry that it nearly had and that cost it no energy. It did the same for the next that was over 0.02 eV higher, and this is the lower of the two. Other coverages, other orders and starts beneath the face weren't tried. The cover has one atom in each repeat of the bare film, or 4.4 per nm². It's perfectly ordered, so it changes the bands but scatters nothing. Its atoms lie 4.8 Å apart, in rows that are 4.7 Å apart and run at 0° to [1-10] and 76° to [10-1]. r²SCAN's relaxation has 0.1 eV of smearing, and k-points that span 40 Å or more. With those it also tried a start with parallel moments and one with mixed signs. No moment of 0.1 μB stayed that lowers the cell by 3 meV, so the final runs start with no spin.", "tests": "Our sums gave free electrons' exact conductance within 1% in one, two and three dimensions, but they can miscount at a node or a small gap, usually upwards, unless the mesh there is very fine. Several metals' bulk conductances are within about 1% of those that a second code, our DFT code, gave by another method, and CoSi's and CuAl2's within 3%. A finer mesh moved most tested bulks' by at most about 1%. In seven films, of Cu, Ru, Mo, NiAl, MoP, CoSi and NbAs, a cutoff of 600 eV, 5 Å more vacuum, denser k-points or a finer mesh for the bands moved r²SCAN's conductance by at most 1.1%, its excess energy by 0.4% and its work function by 0.03 eV (0.7%). ", "lab_check": "The conductance hasn't been checked against measurements. The work functions missed our check, on 24 clean faces of ten elements, in films of 1.5 nm or more, against Derry, Kern and Worth's recommended values (as arXiv:1902.07811 quotes them). On average r²SCAN's were 0.28 eV (5.9%) off, PBEsol's 0.20 eV (4.2%) and RPBE's 0.41 eV (8.7%), mostly too low, where our mark was 5%. Their changes between faces were 38 to 43% off, against a mark of 35%, though about 89% had the right sign.", "doubts": ["Some of these results are doubtful; see the notes after them."], "results": {"r²SCAN": {"ballistic_conductance_along": {"[1-10]": {"in_quanta_of_2e2_over_h_per_nm_of_width": 6.73, "per_area_of_the_cross_section_per_fOhm_m2": 0.42, "the_bulk's_per_fOhm_m2": 0.622, "over_the_bulk's": 0.676, "over_the_bare_film's": 0.913, "quanta_with_the_chemical_potential_shifted_by_eV": {"-0.2": 6.97, "-0.1": 7.05, "+0.1": 6.32, "+0.2": 5.81}, "conductivity_over_the_bulk's_if_all_states_had_one_lifetime": 0.296}, "[10-1]": {"in_quanta_of_2e2_over_h_per_nm_of_width": 5.89, "per_area_of_the_cross_section_per_fOhm_m2": 0.368, "the_bulk's_per_fOhm_m2": 0.583, "over_the_bulk's": 0.632, "over_the_bare_film's": 0.96, "quanta_with_the_chemical_potential_shifted_by_eV": {"-0.2": 6.17, "-0.1": 5.96, "+0.1": 5.74, "+0.2": 5.74}, "conductivity_over_the_bulk's_if_all_states_had_one_lifetime": 0.31}}, "density_of_states_at_the_chemical_potential_per_eV_and_atom_of_the_conductor": 0.473, "the_bulk's_density_of_states": 0.356, "mean_of_the_two_faces'_work_functions_eV": 4.95, "adsorption_energy_eV_per_atom": -2.0}, "PBEsol": {"lengths_scaled_by": 0.9958, "ballistic_conductance_along": {"[1-10]": {"in_quanta_of_2e2_over_h_per_nm_of_width": 6.66, "per_area_of_the_cross_section_per_fOhm_m2": 0.418, "the_bulk's_per_fOhm_m2": 0.624, "over_the_bulk's": 0.67, "over_the_bare_film's": 0.916, "quanta_with_the_chemical_potential_shifted_by_eV": {"-0.2": 6.81, "-0.1": 6.85, "+0.1": 6.24, "+0.2": 5.84}, "conductivity_over_the_bulk's_if_all_states_had_one_lifetime": 0.288}, "[10-1]": {"in_quanta_of_2e2_over_h_per_nm_of_width": 5.81, "per_area_of_the_cross_section_per_fOhm_m2": 0.364, "the_bulk's_per_fOhm_m2": 0.586, "over_the_bulk's": 0.622, "over_the_bare_film's": 0.941, "quanta_with_the_chemical_potential_shifted_by_eV": {"-0.2": 6.11, "-0.1": 5.8, "+0.1": 5.74, "+0.2": 5.62}, "conductivity_over_the_bulk's_if_all_states_had_one_lifetime": 0.303}}, "density_of_states_at_the_chemical_potential_per_eV_and_atom_of_the_conductor": 0.511, "the_bulk's_density_of_states": 0.38, "mean_of_the_two_faces'_work_functions_eV": 4.88, "adsorption_energy_eV_per_atom": -1.96}, "RPBE": {"lengths_scaled_by": 1.0101, "ballistic_conductance_along": {"[1-10]": {"in_quanta_of_2e2_over_h_per_nm_of_width": 6.75, "per_area_of_the_cross_section_per_fOhm_m2": 0.418, "the_bulk's_per_fOhm_m2": 0.613, "over_the_bulk's": 0.681, "over_the_bare_film's": 0.926, "quanta_with_the_chemical_potential_shifted_by_eV": {"-0.2": 7.07, "-0.1": 7.03, "+0.1": 6.23, "+0.2": 5.74}, "conductivity_over_the_bulk's_if_all_states_had_one_lifetime": 0.3}, "[10-1]": {"in_quanta_of_2e2_over_h_per_nm_of_width": 5.98, "per_area_of_the_cross_section_per_fOhm_m2": 0.37, "the_bulk's_per_fOhm_m2": 0.576, "over_the_bulk's": 0.642, "over_the_bare_film's": 0.977, "quanta_with_the_chemical_potential_shifted_by_eV": {"-0.2": 6.3, "-0.1": 6.03, "+0.1": 5.76, "+0.2": 5.67}, "conductivity_over_the_bulk's_if_all_states_had_one_lifetime": 0.313}}, "density_of_states_at_the_chemical_potential_per_eV_and_atom_of_the_conductor": 0.536, "the_bulk's_density_of_states": 0.397, "mean_of_the_two_faces'_work_functions_eV": 4.83, "adsorption_energy_eV_per_atom": -1.7}}, "agreement_on_the_conductance_per_area": {"[1-10]": {"range_across_methods_as_percent_of_their_mean": 1, "it_is": "below the bulk's in every method"}, "[10-1]": {"range_across_methods_as_percent_of_their_mean": 1, "it_is": "below the bulk's in every method"}}, "inside_the_film": {"about": "In r²SCAN. The shares of the conductance along [1-10] weigh each state by its projections on the atoms' spheres, which favour d orbitals.", "layers": 20, "spacings_of_the_top_layers_in_the_bulk_and_here_A": [[0.279, 0.411], [0.93, 0.682], [0.326, 0.375]], "the_cover": {"atoms_per_nm2": 4.4, "height_over_the_conductor's_highest_atom_A": 2.0, "bonds_within_1.25_times_its_shortest_A": {"Si": [2.07]}, "percent_of_the_conductance": 0.8}, "percent_of_the_conductance_by_layer_from_the_top": [["Si", 1.8], ["Si", 3.1], ["Si", 3.8], ["Ti", 12.0], ["Ti", 11.2], ["Si", 1.3], ["Si", 1.2], ["Si", 1.2], ["Si", 1.1], ["Ti", 10.5], ["Ti", 11.0], ["Si", 1.3], ["Si", 1.1], ["Si", 1.1], ["Si", 1.2], ["Ti", 13.8], ["Ti", 14.8], ["Si", 2.4], ["Si", 3.0], ["Si", 2.4]]}, "structure_in_r²SCAN": {"repeat_A": [[4.7607, 0.0, 0.0], [1.2005, 4.7372, 0.0]], "currents'_directions": {"[1-10]": [1.0, 0.0, 0.0], "[10-1]": [0.246, 0.969, 0.0]}, "atoms_A": [["Si", 3.156, 3.49, 7.491], ["Si", 3.638, 1.206, 7.812], ["Si", 5.96, 3.293, 8.839], ["Ti", 6.007, 0.762, 8.998], ["Ti", 3.652, 2.703, 10.018], ["Si", 4.839, 4.932, 10.245], ["Si", 6.053, 2.091, 11.218], ["Si", 7.167, 4.332, 11.493], ["Si", 3.592, 1.5, 12.429], ["Ti", 4.81, 3.713, 12.764], ["Ti", 5.985, 0.9, 13.681], ["Si", 7.227, 3.101, 13.987], ["Si", 4.834, 5.035, 14.965], ["Si", 4.768, 2.53, 15.217], ["Si", 7.123, 4.486, 16.077], ["Ti", 7.177, 1.966, 16.559], ["Ti", 4.815, 3.817, 17.376], ["Si", 4.847, 1.289, 17.751], ["Si", 7.186, 3.654, 18.434], ["Si", 2.575, 0.876, 18.844], ["Cl", 2.639, 1.395, 20.842]]}, "notes_on_the_results": {"doubts": ["Of the bare film. An atom moved by 0.7 Å from the ideal cut, so this has partly rebuilt itself, and may no longer have the named faces or the crystal's packing."]}, "run_times": ["r²SCAN relaxation of a bulk crystal, in VASP, 4 runs (2 to 6 atoms): 14 to 345 s each on 16 vCPUs (AMD EPYC, Intel Xeon).", "r²SCAN bands of a bulk crystal, in VASP (6 atoms): 865 s on 32 vCPUs (AMD EPYC).", "PBEsol relaxation of a bulk crystal, in VASP, 4 runs (2 to 6 atoms): 5 to 232 s each on 16 vCPUs (AMD EPYC, Intel Xeon).", "PBEsol bands of a bulk crystal, in VASP (6 atoms): 338 s on 32 vCPUs (Intel Xeon).", "RPBE relaxation of a bulk crystal, in VASP, 4 runs (2 to 6 atoms): 10 to 154 s each on 16 vCPUs (AMD EPYC, Intel Xeon).", "RPBE bands of a bulk crystal, in VASP (6 atoms): 447 s on 32 vCPUs (AMD EPYC).", "PBEsol relaxation of a film, in VASP, 2 runs (20 atoms): 1,814 to 2,645 s each on 16 vCPUs (AMD EPYC, Intel Xeon).", "r²SCAN relaxation of a film, in VASP (20 atoms): 5,435 s on 16 vCPUs (AMD EPYC).", "r²SCAN single point of a film, in VASP, 3 runs (20 atoms): 2,053 to 4,209 s each on 16 vCPUs (AMD EPYC, Intel Xeon).", "r²SCAN bands of a film, in VASP (20 atoms): 7,223 s on 16 vCPUs (Intel Xeon).", "r²SCAN single point of a bulk crystal, in VASP, 2 runs (2 to 6 atoms): 27 to 905 s each on 16 vCPUs (AMD EPYC).", "PBEsol bands of a film, in VASP (20 atoms): 2,662 s on 16 vCPUs (Intel Xeon).", "PBEsol single point of a bulk crystal, in VASP, 2 runs (2 to 6 atoms): 9 to 405 s each on 16 vCPUs (AMD EPYC, Intel Xeon).", "RPBE bands of a film, in VASP, 2 runs (20 to 21 atoms): 1,321 to 1,533 s each on 32 vCPUs (Intel Xeon).", "RPBE single point of a bulk crystal, in VASP, 2 runs (2 to 6 atoms): 9 to 542 s each on 16 vCPUs (AMD EPYC, Intel Xeon).", "PBEsol relaxation of a film, in VASP, 8 runs (21 atoms): 177 to 3,146 s each on 32 vCPUs (AMD EPYC, Intel Xeon).", "PBEsol relaxation of a film, in VASP, which ended unfinished (21 atoms): 2,202 s on 32 vCPUs (Intel Xeon).", "r²SCAN relaxation of a film, in VASP, 2 runs (21 atoms): 2,956 to 3,175 s each on 32 vCPUs (AMD EPYC).", "r²SCAN single point of a film, in VASP, 4 runs (21 atoms): 1,087 to 1,763 s each on 32 vCPUs (AMD EPYC, Intel Xeon).", "r²SCAN relaxation of a film, in VASP, which ended unfinished (21 atoms): 8,317 s on 32 vCPUs (AMD EPYC).", "r²SCAN bands of a film, in VASP (21 atoms): 3,491 s on 32 vCPUs (Intel Xeon).", "r²SCAN relaxation of a molecule, in VASP, 2 runs (2 atoms): 20 to 36 s each on 16 vCPUs (Intel Xeon).", "r²SCAN single point of a molecule, in VASP (2 atoms): 18 s on 16 vCPUs (AMD EPYC).", "PBEsol bands of a film, in VASP (21 atoms): 1,069 s on 32 vCPUs (AMD EPYC).", "PBEsol single point of a film, in VASP (20 atoms): 674 s on 16 vCPUs (Intel Xeon).", "PBEsol relaxation of a molecule, in VASP, 2 runs (2 atoms): 10 to 11 s each on 16 vCPUs (Intel Xeon).", "PBEsol single point of a molecule, in VASP (2 atoms): 6 s on 16 vCPUs (Intel Xeon).", "RPBE single point of a film, in VASP (20 atoms): 400 s on 32 vCPUs (Intel Xeon).", "RPBE relaxation of a molecule, in VASP, 2 runs (2 atoms): 8 to 14 s each on 16 vCPUs (AMD EPYC).", "RPBE single point of a molecule, in VASP (2 atoms): 9 s on 16 vCPUs (AMD EPYC)."]}